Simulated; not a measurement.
{"formula": "PbHfSi2O7", "space_group": "C2", "property": "relaxed structure and formation energy", "method": {"name": "r²SCAN", "program": "dft", "known_error": "On oxides and halides in our tests, it missed measured formation enthalpies by 0.07 eV per atom and volumes by 1% on average. Its competing phases and elements may have used any of our builds. Put on one zero, their energies agreed within 0.13 meV per atom in nine of ten, but about one magnetic run in fifty ended in another state."}, "notes": ["A learned potential took the relaxation's first steps, and DFT finished it. No distortion of lower symmetry was looked for, except any that an order of spins or orbitals brings, so the crystal may be unstable against one.", "The values with spin–orbit coupling rest on a further run, with no atom moved. All the others leave it out. In our tests on four compounds of Pb, formation energies lay 0.12 eV per atom below measured enthalpies on average without the coupling, and 0.03 below with it.", "The hull is built from a list of measured and predicted phases of these elements, in the same method. Most of those were relaxed by a learned potential and then loosely by DFT, which in a few left the potential's cell as it was.", "In our tests the cohesive energies of 22 transition metals missed by 0.4 eV per atom on average, and a compound carries its elements' errors in proportion.", "Without spin–orbit coupling, which lowers free atoms of Tl, Pb, Bi and Po, the cohesive energy is too high.", "A label such as O1 counts that element's sites, in the structure's order.", "The formation energy is relative to fcc Pb, hcp Hf, diamond Si and O₂ molecules.", "Our list of phases has no other structure of this formula, so none was compared.", "The gap in r²SCAN is typically 20 to 30% too narrow, by our tests.", "With spin–orbit coupling a gap in r²SCAN is usually too narrow, so it needn't be nearer the real one than the gap without."], "structure": {"cell": {"a": 7.06, "b": 8.738, "c": 4.685, "beta": 100.12}, "sites": [["Pb", "2a", 0, 0, 0], ["Hf", "2a", 0, 0.6021, 0], ["Si", "4c", 0.2084, 0.2796, 0.4261], ["O", "2b", 0, 0.218, 0.5], ["O", "4c", 0.1389, 0.7838, 0.2732], ["O", "4c", 0.1717, 0.4399, 0.2458], ["O", "4c", 0.2152, 0.6482, 0.7727]], "relaxed_in": "r²SCAN", "before_relaxation": {"source": "a calculated one from the Open Quantum Materials Database", "space_group": "C2", "cell": {"a": 7.042, "b": 8.68, "c": 4.671, "beta": 100.03}, "sites": [["Pb", "2a", 0, 0, 0], ["Hf", "2a", 0, 0.5985, 0], ["Si", "4c", 0.2096, 0.2763, 0.4284], ["O", "2b", 0, 0.2115, 0.5], ["O", "4c", 0.1388, 0.7818, 0.2677], ["O", "4c", 0.1728, 0.4376, 0.2455], ["O", "4c", 0.2126, 0.6425, 0.7679]]}}, "values": {"formation_energy_eV_per_atom": -2.915, "energy_above_hull_meV_per_atom": 45, "cohesive_energy_eV_per_atom": 6.41, "band_gap_eV": 4.16, "gap_is_direct": true, "least_direct_gap_eV": 4.16, "density_g_per_cm3": 6.47, "volume_Å3_per_atom": 12.93, "magnetic_order": "none", "formation_energy_with_spin_orbit_eV_per_atom": -2.882, "band_gap_with_spin_orbit_eV": 3.81, "least_direct_gap_with_spin_orbit_eV": 3.81, "dimensions_of_bonding": 3, "is_polar": true, "nearest_neighbours_Å": {"Si–O": 1.62, "Hf–O": 2.04, "Pb–O": 2.39}, "neighbours": {"Pb": "8 O (4 at 2.39 to 2.47 and 4 at 2.81 to 3.02 Å)", "Hf": "6 O (2 at 2.04, 2 at 2.08 and 2 at 2.16 Å) [HfO₆ octahedron, angles 81 to 105°]", "Si": "4 O (1 at 1.62, 2 at 1.63 and 1 at 1.66 Å) [SiO₄ tetrahedron, angles 106 to 117°]", "O1": "2 Si at 1.66 Å (142° apart) and 2 Pb at 3.02 Å", "O2 and O4": "1 Si at 1.62 to 1.63 Å, 1 Hf at 2.04 to 2.16 Å and 1 Pb at 2.39 to 2.47 Å", "O3": "1 Si at 1.63 Å, 1 Hf at 2.08 Å (Si–O–Hf 154°) and 1 Pb at 2.81 Å"}, "shortest_distances_of_other_pairs_Å": {"Si–Si": 3.14, "Pb–Si": 3.33, "Hf–Si": 3.45, "Pb–Hf": 3.48}, "lowest_mixture_of_other_formulas": [{"formula": "HfSiO4", "space_group": "I4_1/amd", "share_of_atoms": 0.545, "formation_energy_eV_per_atom": -3.451, "structure_is_from": "the Materials Project"}, {"formula": "PbSiO3", "space_group": "P2/c", "share_of_atoms": 0.455, "formation_energy_eV_per_atom": -2.371, "structure_is_from": "the Materials Project"}], "energy_above_that_mixture_meV_per_atom": 45}, "notes_on_the_results": {"notes": ["Through its 8 O, Pb shares edges with 3 Hf and 2 Si, and corners with 2 Pb and 6 Si. Through its 6 O, Hf shares edges with 3 Pb, and corners with 6 Si. Through its 4 O, Si shares an edge with 1 Pb, and corners with 3 Pb, 3 Hf and 1 Si (Si–O–Si 142°).", "No moments survive from a start with parallel spins.", "The band gap is direct, at the zone-boundary point k = (0, 0, 0.5). Here k is in the reciprocal axes of the conventional cell."]}, "run_times": {"relaxation_and_ground_state": ["The learned potential PET-MAD, first guess at the structure, which DFT may not use (11 atoms): 15 s on 4 vCPUs (AMD EPYC).", "r²SCAN single point, 3 runs (11 atoms): from 9 s (48 k-points) to 30 s (288 k-points) on 4 vCPUs (Intel Xeon), summing to 57 s.", "r²SCAN relaxation (11 atoms, 75 k-points, 6 steps): 24 s on 4 vCPUs (Intel Xeon).", "r²SCAN single point with band energies, 2 runs (11 atoms, 75 k-points): 13 s (bands at 15 k-points) and 34 s (bands at 114 k-points) on 4 vCPUs (Intel Xeon).", "r²SCAN+SOC single point with band energies, 2 runs (11 atoms, 48 k-points): 6 s (bands at 12 k-points) and 17 s (with a search for the band edges over many further k-points) on 16 vCPUs.", "Together these used 16 vCPU-minutes."]}}